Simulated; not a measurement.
{"formula": "La2MgIr3P4", "space_group": "P-4m2", "property": "relaxed structure and formation energy", "method": {"name": "r²SCAN", "program": "dft", "known_error": "On compounds other than oxides and halides in our tests, it missed measured formation enthalpies by 0.06 eV per atom and volumes by 1.6% on average. Its competing phases and elements may have used any of our builds. Put on one zero, their energies agreed within 0.13 meV per atom in nine of ten, but about one magnetic run in fifty ended in another state."}, "notes": ["A learned potential took the relaxation's first steps, and DFT finished it. No distortion of lower symmetry was looked for, except any that an order of spins or orbitals brings, so the crystal may be unstable against one.", "The values with spin–orbit coupling rest on a further run, with no atom moved. All the others leave it out.", "The hull is built from a list of measured and predicted phases of these elements, in the same method. Most of those were relaxed by a learned potential and then loosely by DFT, which in a few left the potential's cell as it was.", "In our tests the cohesive energies of 22 transition metals missed by 0.4 eV per atom on average, and a compound carries its elements' errors in proportion.", "The states at the Fermi level are averaged over about 0.1 eV.", "A label such as Ir1 counts that element's sites, in the structure's order.", "Our list of phases has no other structure of this formula, so none was compared."], "structure": {"cell": {"a": 4.245, "c": 9.836}, "sites": [["La", "2g", 0, 0.5, 0.2628], ["Mg", "1a", 0, 0, 0], ["Ir", "1b", 0.5, 0.5, 0], ["Ir", "2g", 0, 0.5, 0.6059], ["P", "1c", 0.5, 0.5, 0.5], ["P", "1d", 0, 0, 0.5], ["P", "2g", 0, 0.5, 0.8555]], "relaxed_in": "r²SCAN", "before_relaxation": {"source": "a calculated one from the Alexandria database", "space_group": "P-4m2", "cell": {"a": 4.269, "c": 9.827}, "sites": [["La", "2g", 0, 0.5, 0.2641], ["Mg", "1a", 0, 0, 0], ["Ir", "1b", 0.5, 0.5, 0], ["Ir", "2g", 0, 0.5, 0.6063], ["P", "1c", 0.5, 0.5, 0.5], ["P", "1d", 0, 0, 0.5], ["P", "2g", 0, 0.5, 0.8554]]}}, "values": {"formation_energy_eV_per_atom": -1.115, "energy_above_hull_meV_per_atom": 50, "cohesive_energy_eV_per_atom": 5.56, "band_gap_eV": 0.0, "states_at_fermi_level_per_eV_per_atom": 0.33, "unenhanced_sommerfeld_coefficient_mJ_per_K2_per_mol_of_atoms": 0.78, "density_g_per_cm3": 9.39, "volume_Å3_per_atom": 17.72, "magnetic_order": "none", "formation_energy_with_spin_orbit_eV_per_atom": -1.108, "band_gap_with_spin_orbit_eV": 0.0, "states_at_fermi_level_with_spin_orbit_per_eV_per_atom": 0.33, "dimensions_of_bonding": 3, "is_polar": false, "nearest_neighbours_Å": {"Ir–P": 2.36, "Mg–P": 2.55, "La–P": 3.15}, "neighbours": {"La": "8 P (4 at 3.15 and 4 at 3.22 Å), 7 Ir (4 at 3.27, 2 at 3.34 and 1 at 3.37 Å) and 2 Mg at 3.34 Å [1 more P at 4.01 Å]", "Mg": "4 P at 2.55 Å, 4 Ir at 3.00 Å and 4 La at 3.34 Å [MgP₄ tetrahedron]", "Ir1": "4 P at 2.55 Å, 4 Mg at 3.00 Å and 4 La at 3.34 Å [IrP₄ tetrahedron]", "Ir2": "5 P (4 at 2.36 and 1 at 2.46 Å) and 5 La (4 at 3.27 and 1 at 3.37 Å) [distorted IrP₅ square pyramid]", "P1 and P2": "4 Ir at 2.36 Å and 4 La at 3.15 Å", "P3": "3 Ir (1 at 2.46 and 2 at 2.55 Å), 2 Mg at 2.55 Å and 4 La at 3.22 Å"}, "shortest_distances_of_other_pairs_Å": {"Ir–Ir": 3.65}, "lowest_mixture_of_other_formulas": [{"formula": "LaIr2P2", "space_group": "C2", "share_of_atoms": 0.417, "formation_energy_eV_per_atom": -1.153, "structure_is_from": "our own calculations"}, {"formula": "La4Ir8P7", "space_group": "P2_1/m", "share_of_atoms": 0.317, "formation_energy_eV_per_atom": -1.154, "structure_is_by_analogy": true}, {"formula": "Mg3P2", "space_group": "Ia-3", "share_of_atoms": 0.167, "formation_energy_eV_per_atom": -0.824, "structure_is_from": "the Materials Project"}, {"formula": "LaP", "space_group": "Fm-3m", "share_of_atoms": 0.1, "formation_energy_eV_per_atom": -1.823, "structure_is_from": "the Materials Project"}], "energy_above_that_mixture_meV_per_atom": 50}, "notes_on_the_results": {"notes": ["Through its 8 P, La shares faces with 4 La and 5 Ir, edges with 4 La, 2 Mg and 2 Ir, and corners with 4 La, 4 Mg and 8 Ir. Through its 4 P, Mg shares edges with 4 La and 4 Ir, and corners with 8 La, 4 Mg (Mg–P–Mg 112°) and 4 Ir. Through its 4 P, Ir1 shares edges with 4 La and 4 Mg, and corners with 8 La and 8 Ir (Ir–P–Ir 112 to 124°). Through its 5 P, Ir2 shares faces with 5 La, edges with 4 Ir, and corners with 4 La, 2 Mg and 6 Ir (Ir–P–Ir 124 to 128°).", "The formation energy is relative to double hcp La, hcp Mg, fcc Ir and black P (measured enthalpies usually start from red P or else from white P, which lies higher).", "No lower state came from starting with parallel or opposed spins."]}, "run_times": {"relaxation_and_ground_state": ["The learned potential PET-MAD, first guess at the structure, which DFT may not use (10 atoms): 15 s on 4 vCPUs (AMD EPYC).", "r²SCAN single point, 8 runs (10 atoms): from 10 s (196 k-points, light settings) to 24 s (196 k-points, spin-polarised, light settings) on 4 vCPUs (AMD EPYC), summing to 2.1 min.", "r²SCAN single point, 3 runs (20 atoms, spin-polarised, light settings): from 12 s (100 k-points) to 22 s (128 k-points) on 16 vCPUs (AMD EPYC), summing to 46 s.", "r²SCAN relaxation (10 atoms, 216 k-points, 6 steps): 22 s on 4 vCPUs (AMD EPYC).", "r²SCAN relaxation (10 atoms, 486 k-points, 4 steps): 12 s on 16 vCPUs (AMD EPYC).", "r²SCAN single point with band energies (10 atoms, 256 k-points, bands at 126 k-points): 10 s on 16 vCPUs (AMD EPYC).", "r²SCAN single point with density of states (10 atoms, 147 k-points, 1,176-point k-mesh for the density of states): 22 s on 4 vCPUs (AMD EPYC).", "r²SCAN+SOC single point with density of states (10 atoms, 147 k-points, 1,176-point k-mesh for the density of states): 34 s on 16 vCPUs (AMD EPYC).", "Together these used 40 vCPU-minutes."]}}